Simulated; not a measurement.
{"formula": "NaBH4", "space_group": "P4_2/nmc", "property": "the elastic constants, and the bulk, shear and Young's moduli", "method": {"name": "small strains, starting from the crystal as relaxed in r²SCAN", "program": "VASP 6.6.1", "run_in": "r²SCAN", "as_run": ["VASP strained the relaxed crystal, in r²SCAN."], "by_quantity": ["elastic constant C₁₁, elastic constant C₁₂, elastic constant C₁₃, elastic constant C₃₃, elastic constant C₄₄, elastic constant C₆₆: r²SCAN; in the model cell's axes, which needn't be the real crystal's"], "in_general": "The cell is strained slightly along each independent direction, its atoms are relaxed, and the elastic constants are read from the stresses, in the ground state's own method and magnetic order. The moduli are Hill's means for a dense polycrystal at 0 K. They say how a perfect crystal gives at first, and nothing of when it yields or breaks. Our DFT code, VASP or ABINIT gives the forces and stresses, and our own scripts fit the constants to them. Outside our DFT code they also relax the atoms, and they correct VASP's stress for its cutoff.", "caveats": ["At room temperature it is cubic, with its BH₄ ions oriented at random. This is the ordered tetragonal form that it takes when cold."]}, "notes": ["VASP strained the relaxed crystal, in r²SCAN."], "values": {"bulk_modulus_in_GPa": 23, "shear_modulus_in_GPa": 13, "Young's_modulus_in_GPa": 32}, "structure": {"origin_choice": 2, "cell": {"a": 4.283, "c": 5.791}, "sites": [["Na", "2a", 0.75, 0.25, 0.75], ["B", "2b", 0.75, 0.25, 0.25], ["H", "8g", 0.25, 0.517, 0.6293]], "relaxed_in": "r²SCAN", "starting_structure": "a calculated one from the Materials Project"}, "notes_on_the_results": {"notes": ["Elastic constants in GPa (atoms relaxed under strains of about 1%, x along a and y in the plane of a and b): C₁₁ = 46.9, C₁₂ = 8.1, C₁₃ = 12.0, C₃₃ = 50.6, C₄₄ = 10.1, C₆₆ = 9.5.", "A polycrystal, by Hill's mean: bulk modulus 23.1 GPa, shear modulus 12.8 GPa, Young's modulus 32.5 GPa, Poisson's ratio 0.27."]}, "run_times": {"this_calculation": ["The learned potential PET-OMat, finite-difference Hessian to precondition DFT's relaxation, 5 runs (12 atoms): 9 to 11 s each on 4 vCPUs (AMD EPYC), summing to 50 s.", "VASP, r²SCAN relaxation in a fixed cell for the elastic constants, 4 runs (12 atoms, 245 k-points): from 2.1 min (3 steps) to 3.6 min (4 steps) on 16 vCPUs, summing to 11 min.", "VASP, r²SCAN relaxation in a fixed cell for the elastic constants (12 atoms, 245 k-points, 1 step): 48 s on 4 vCPUs (Intel Xeon).", "Together these used 3.0 vCPU-hours."]}}